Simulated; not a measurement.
{"formula": "Ba2Ca3Au2", "space_group": "C2/m", "property": "orbital make-up of the electronic states", "method": {"name": "r²SCAN, with Löwdin's projections of the states", "program": "our DFT code", "known_error": "In our tests on 61 crystals, our DFT code and VASP agreed within 0.05 eV on a centre and 1 point on a share nine times in ten, but another choice of orbitals often changes a share by 10 to 60% of itself, and typically moves a centre by 0.1 eV, or by 0.3 for an early metal's d and 0.7 for a metal's p."}, "notes": ["Our DFT code projects the states on free atoms' orbitals, made orthogonal by Löwdin's method, and our own script averages over energy, so counts and shares are approximate.", "The values leave out spin–orbit coupling."], "caution": "Some of these results are doubtful; see the notes after them.", "structure": {"cell": {"a": 13.487, "b": 4.311, "c": 10.146, "beta": 118.63}, "sites": [["Ba", "4i", 0.3376, 0, 0.2105], ["Ca", "2a", 0, 0, 0], ["Ca", "4i", 0.1276, 0, 0.4291], ["Au", "4i", 0.3431, 0, 0.7581]], "relaxed_in": "r²SCAN", "starting_structure": "a calculated one from the Alexandria database"}, "values": {"filled_shells": null, "shares_at_the_fermi_level_percent": null}, "ground_state": {"method": "r²SCAN", "program": "our DFT code", "energy_above_hull_meV_per_atom": 36, "magnetic_order": "none"}, "notes_on_the_results": {"notes": ["A run for this analysis departs from the ground state's: a moment differs by 0.20 μB. So one of the two isn't converged, or they are in different states. For that reason its figures, which follow, don't count as the crystal's values. Filled states per atom, of the shells that this analysis covers, with their centre, and in brackets their mean energies around the 10% and the 90% mark: Ba 5p, 6.0 electrons at −14.44 eV (−14.64 to −14.34); Au 5d, 9.9 electrons at −4.75 eV (−4.94 to −4.60). Energies are from the Fermi level, and states are counted down to −12 eV, or −17 for Ba 5p. A shell may have gaps between its marks, and a little weight in a distant band can pull either one far out.", "A run for this analysis departs from the ground state's: a moment differs by 0.20 μB. So one of the two isn't converged, or they are in different states. For that reason its figures, which follow, don't count as the crystal's values. States at the Fermi level, per eV and per atom of each element: Ba 5d 1.321, Ca 3d 0.495 and Au 5d 0.035. So the states there are 45% Ba 5d, 25% Ca 3d, 1% Au 5d and 29% in other orbitals. The d shells of Ba and Ca are wide enough to take in part of their neighbours' states, so their shares can be too high. All the states, of both spins, per eV and atom: 0.843 at the Fermi level. Below it they average 0.764 over 0.3 eV and 0.587 over 1.5 eV, and above it 0.902 and 1.217. Within 1.5 eV of the Fermi level, and averaged over about 0.1 eV, that density is highest (1.61) at +0.55 eV. It is lowest (0.34) at −0.90 eV.", "The remaining notes are on the crystal's structure and ground state.", "No moments are counted, by the atomic spheres and the net moment, but the run that gives the ground state's energy is spin-polarised, which the real crystal may not be. Its spin density's absolute value adds up to 0.22 μB per atom. Other results here may be for a state without spin."]}, "run_times": {"this_property": ["Our DFT code, r²SCAN single point with density of states, 8 runs (7 atoms, 17×17×17 k-mesh for the density of states, spin-polarised): from 4.3 min (9×9×9 k-mesh) to 17 min (14×14×14 k-mesh) on 16 vCPUs (AMD EPYC), summing to 94 min.", "Of these, the runs added for the analysis of the shells (methods run: r²SCAN) used 13 vCPU-hours.", "Of these, the runs added for the analysis of the Fermi level (methods run: r²SCAN) used 12 vCPU-hours.", "A calculation may also rest on runs that weren't added for it."]}}